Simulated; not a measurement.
{"formula": "SrCuAgSn2", "space_group": "I-4m2", "property": "electric field gradients and quadrupole couplings", "method": {"name": "r²SCAN", "program": "dft", "known_error": "In our tests on 74 crystals, 83 quadrupole couplings of various elements lay typically 10% from the measured ones, and within 25% four times in five, though small ones can be far off."}, "notes": ["The gradients are for atoms at rest. Vzz is the tensor's principal value of largest size. A coupling is the size of eQVzz/h, for the isotope's tabulated quadrupole moment Q (Stone, IAEA, INDC(NDS)-0833, 2021).", "Spin–orbit coupling is left out, which can move the gradients at and beside Sn. In our tests it moved some heavy elements' by next to nothing, and Bi's in Bi₂Se₃ by over half."], "caution": "Some of these results are doubtful; see the notes after them.", "values": {"sites": {"Sr": {"Vzz_1e21_V_per_m2": 0.87, "asymmetry": 0.0, "isotope": "87Sr", "quadrupole_coupling_size_MHz": 6.4, "highest_NQR_line_MHz": 1.07}, "Cu": {"Vzz_1e21_V_per_m2": -0.5, "asymmetry": 0.0, "Vzz_axis": "along c", "isotope": "63Cu", "quadrupole_coupling_size_MHz": 2.66, "highest_NQR_line_MHz": 1.33}, "Ag": {"Vzz_1e21_V_per_m2": -1.02, "asymmetry": 0.0}, "Sn": {"Vzz_1e21_V_per_m2": 9.09, "asymmetry": 0.1}}}, "structure": {"cell": {"a": 4.629, "c": 11.285}, "sites": [["Sr", "2a", 0, 0, 0], ["Cu", "2c", 0, 0.5, 0.25], ["Ag", "2d", 0, 0.5, 0.75], ["Sn", "4e", 0, 0, 0.3733]], "relaxed_in": "r²SCAN", "starting_structure": "a calculated one from the Alexandria database"}, "ground_state": {"method": "r²SCAN", "program": "dft", "energy_above_hull_meV_per_atom": 41, "magnetic_order": "none"}, "notes_on_the_results": {"notes": ["At Cu, a coarser mesh of k-points changes the gradient by 6%.", "By Löwdin's projections, Cu's d orbitals hold 9.77 electrons, and dxy + dx²−y² − (dxz + dyz)/2 − dz² is +0.01, with z along the axis of Vzz. These counts move charge from anions to cations, so they compare only between sites with like neighbours, and to about 0.03 electron. A positive imbalance makes Vzz more positive, but uneven p orbitals, which aren't counted, often outweigh it.", "At Sr, Ag and Sn, a coarser mesh of k-points may change the gradient by up to a quarter, or by 0.04 × 10²¹ V/m² where it is small."]}, "run_times": {"this_property": ["r²SCAN single point with electric field gradients (5 atoms, 3,888 k-points): 21 s on 16 vCPUs (AMD EPYC).", "r²SCAN single point with electric field gradients (5 atoms, 1,600 k-points): 15 s on 4 vCPUs (AMD EPYC).", "r²SCAN single point (5 atoms, 864 k-points): 28 s on 4 vCPUs (AMD EPYC).", "Together these used 8.5 vCPU-minutes."]}}